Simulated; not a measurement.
{"formula": "HfTi2Au6", "space_group": "C2/m", "property": "Mössbauer parameters", "of": {"nucleus": "197Au"}, "method": {"name": "r²SCAN", "program": "dft", "known_error": "Those of linear gold(I) were 11 to 38% too small, and those of square-planar gold(III) up to 1.9 mm/s off, most of all where the measured one is near zero. These runs use the DFT code's usual PAW data, as the ground state did."}, "notes": ["The hyperfine field rests on the calculated magnetic order, leaves out its orbital and dipolar parts, which can be as large, and isn't given as a value. It has hardly been tested at this nucleus, and may be several times off.", "Spin–orbit coupling is left out, which can move the gradients at and beside Hf and Au. In our tests it moved some heavy elements' by next to nothing, and Bi's in Bi₂Se₃ by over half.", "The gradients are those of the magnetic state, whose order, uneven filling of the orbitals or slight distortion can give a site a gradient or an asymmetry that the structure's symmetry forbids.", "The line was fitted to shifts from −1.47 to +2.45 mm/s, so one outside that range may be further off.", "The remaining notes are on the crystal's structure and ground state.", "r²SCAN can give a metal moments that are too large, or that the real one lacks, and can choose the wrong order."], "values": {"sites": {"Au1": {"isomer_shift_mm_per_s": null, "quadrupole_splitting_mm_per_s": -1.04, "Vzz_1e21_V_per_m2": -9.76, "asymmetry": 0.2, "Vzz_axis": "along its bonds to Au and Hf", "contact_hyperfine_field_T": null}, "Au2": {"isomer_shift_mm_per_s": null, "quadrupole_splitting_mm_per_s": -1.31, "Vzz_1e21_V_per_m2": -11.3, "asymmetry": 0.77, "Vzz_axis": "at 90° to its shortest bond (to Au)", "contact_hyperfine_field_T": null}}}, "structure": {"cell": {"a": 4.93, "b": 15.04, "c": 4.93, "beta": 119.91}, "sites": [["Hf", "2a", 0, 0, 0], ["Ti", "4h", 0, 0.1669, 0.5], ["Au", "4i", 0.3295, 0, 0.6665], ["Au", "8j", 0.1662, 0.3334, 0.8348]], "relaxed_in": "r²SCAN", "starting_structure": "a calculated one from the Alexandria database"}, "ground_state": {"method": "r²SCAN", "program": "dft", "energy_above_hull_meV_per_atom": 84, "magnetic_order": "antiferromagnetic"}, "notes_on_the_results": {"notes": ["The parameters are for atoms at rest. Velocities are for the γ ray of 77.3 keV. The splitting has the sign of eQVzz, for the ground level's tabulated quadrupole moment Q of +547 mb (Stone, IAEA, INDC(NDS)-0833, 2021). A site's number counts its element's sites in the structure's order.", "At Au1 the isomer shift comes out as +4.43 mm/s.", "At Au1 the calculation gives a contact hyperfine field of size 21.6 T.", "At Au2 the isomer shift comes out as +3.63 mm/s.", "At Au2 the calculation gives a contact hyperfine field of size 11.7 T.", "By Löwdin's projections in the DFT code, Au1's d orbitals hold 9.57 electrons, and dxy + dx²−y² − (dxz + dyz)/2 − dz² is +0.06, with z along the axis of Vzz; Au2's d orbitals hold 9.61 electrons, and dxy + dx²−y² − (dxz + dyz)/2 − dz² is +0.04, with z along the axis of Vzz. These counts move charge from anions to cations, so they compare only between sites with like neighbours, and to about 0.03 electron. A positive imbalance makes Vzz more positive, but uneven p orbitals, which aren't counted, often outweigh it.", "The isomer shift is against a source in Pt, from the density at the nucleus by a straight line that is fitted to the measured shifts of 12 sites. It misses those by nearly a fifth of their range, so the shift isn't given as a value."]}, "run_times": {"this_property": ["r²SCAN single point with electric field gradients (18 atoms, 600 k-points, spin-polarised): 7.2 min on 16 vCPUs (Intel Xeon).", "r²SCAN single point with electric field gradients on a coarser k-mesh as a check (18 atoms, 300 k-points, spin-polarised): 2.4 min on 16 vCPUs (Intel Xeon).", "r²SCAN single point (18 atoms, 300 k-points, spin-polarised): 55 s on 16 vCPUs (AMD EPYC).", "Together these used 2.8 vCPU-hours."]}}